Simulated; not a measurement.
{"formula": "LiNbO3", "space_group": "R-3c", "property": "electric field gradients and quadrupole couplings", "method": {"name": "r²SCAN", "program": "dft", "known_error": "In our tests on 74 crystals, 83 quadrupole couplings of various elements lay typically 10% from the measured ones, and within 25% four times in five, though small ones can be far off."}, "notes": ["The gradients are for atoms at rest. Vzz is the tensor's principal value of largest size. A coupling is the size of eQVzz/h, for the isotope's tabulated quadrupole moment Q (Stone, IAEA, INDC(NDS)-0833, 2021).", "The remaining notes are on the crystal's structure and ground state.", "The gap in r²SCAN is typically 20 to 30% too narrow, by our tests."], "values": {"sites": {"Li": {"Vzz_1e21_V_per_m2": 0.25, "asymmetry": 0.0, "isotope": "7Li", "quadrupole_coupling_size_MHz": 0.239, "highest_NQR_line_MHz": 0.12}, "Nb": {"Vzz_1e21_V_per_m2": -0.54, "asymmetry": 0.0, "Vzz_axis": "along c", "isotope": "93Nb", "quadrupole_coupling_size_MHz": 4.18, "highest_NQR_line_MHz": 0.697}, "O": {"Vzz_1e21_V_per_m2": 1.11, "asymmetry": 0.2, "isotope": "17O", "quadrupole_coupling_size_MHz": 0.69, "highest_NQR_line_MHz": 0.205}}}, "measured": ["Measured on LiNbO3 (R3c): quadrupole coupling 0.0552 MHz (for Li, for ⁷Li).", "Measured on LiNbO3 (R3c): quadrupole coupling 22.02 MHz (for Nb, for ⁹³Nb)."], "structure": {"cell": {"a": 5.185, "c": 13.689}, "sites": [["Li", "6a", 0, 0, 0.25], ["Nb", "6b", 0, 0, 0], ["O", "18e", 0.3785, 0, 0.25]], "relaxed_in": "r²SCAN", "starting_structure": "a calculated one from the Materials Project"}, "ground_state": {"method": "r²SCAN", "program": "dft", "energy_above_hull_meV_per_atom": 32, "magnetic_order": "none"}, "notes_on_the_results": {"notes": ["By Löwdin's projections, Nb's d orbitals hold 3.01 electrons, and dxy + dx²−y² − (dxz + dyz)/2 − dz² is −0.03, with z along the axis of Vzz. These counts move charge from anions to cations, so they compare only between sites with like neighbours, and to about 0.03 electron. A positive imbalance makes Vzz more positive, but uneven p orbitals, which aren't counted, often outweigh it.", "The remaining notes are on the crystal's structure and ground state.", "The crystal lies 32 meV per atom above another structure of this formula, a measured one (COD 2101175) in space group R3c."]}, "run_times": {"this_property": ["r²SCAN single point with electric field gradients (10 atoms, 7×7×7 k-mesh): 6 s on 4 vCPUs (Intel Xeon).", "r²SCAN single point (10 atoms, 7×7×7 k-mesh): 8 s on 4 vCPUs (Intel Xeon).", "Together these used 56 vCPU-seconds."]}}